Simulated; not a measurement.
{"formula": "Sc12Co6Sb", "space_group": "Im-3", "property": "magnetic ground state among collinear orders", "method": {"name": "r²SCAN", "program": "dft", "known_error": "On metals of V to Ni other than oxides and halides in our tests, it told rightly whether a magnet has a net moment or is an antiferromagnet in 82 of 96, made strong magnets' net moments 14% too large on average, and gave moments to 13 of 22 that have no magnetic order. Its competing phases and elements may have used any of our builds. Put on one zero, their energies agreed within 0.13 meV per atom in nine of ten, but about one magnetic run in fifty ended in another state."}, "notes": ["The moments are spins alone, and a site's is that within a sphere whose radius is about 0.4 of its atom's shortest bond.", "The values with spin–orbit coupling rest on a further run, with no atom moved and the spins started along c. All the others leave it out.", "The polarisation is averaged over about 0.1 eV.", "Moments that are too large can reverse the polarisation's sign, as they do in iron.", "r²SCAN puts the magnetic metals Cr, Fe and Co too low in energy beside many of their compounds, so one that has been made can seem unstable, most of all where that element is among its competing phases.", "In our tests r²SCAN made most magnetic metals' net moments too large, a few by over half. A weak moment can be several times too large, and even a large one may not be real."], "caution": "Some of these results are doubtful; see the notes after them.", "structure": {"cell": {"a": 8.984}, "sites": [["Sc", "24g", 0, 0.1996, 0.2981], ["Co", "12e", 0.1189, 0, 0.5], ["Sb", "2a", 0, 0, 0]], "relaxed_in": "r²SCAN", "starting_structure": "a calculated one from the Alexandria database"}, "values": {"magnetic_order": "ferrimagnetic", "kind_of_order_is_decided_in_this_method": false, "net_moment_μB_per_formula_unit": 0.97, "magnetisation_T": 0.031, "site_moments_μB": {"Sc": -0.11, "Co": 0.67}, "spin_polarisation_at_fermi_level_percent": 56, "with_spin_orbit": {"sizes_of_spin_moments_μB": {"Co": 0.67}, "net_spin_moment_μB_per_formula_unit": 1.0}, "without_it_on_the_same_k_points": {"sizes_of_spin_moments_μB": {"Co": 0.68}, "net_spin_moment_μB_per_formula_unit": 1.01}, "list_of_orders": [{"order": "parallel spins on Co", "energy_meV_per_magnetic_atom": 0}, {"order": "spins opposed in 1/3 of the Co–Co pairs at 3.59 Å and 2/3 at 5.75 Å (0.5 μB on Co)", "energy_meV_per_magnetic_atom": 5.0}, {"order": "spins opposed in all of the Co–Co pairs at 3.59 Å and none at 5.75 Å (0.3 μB on Co)", "energy_meV_per_magnetic_atom": 6.3}, {"order": "spins opposed in all of the Co–Co pairs at 3.59 Å and all at 5.75 Å (0.2 μB on only 2/3 of the Co)", "energy_meV_per_magnetic_atom": 8.4}]}, "ground_state": {"method": "r²SCAN", "program": "dft", "energy_above_hull_meV_per_atom": 42}, "notes_on_the_results": {"notes": ["By their coarse meshes of k-points, the list's energies can be several meV off.", "The magnetic order is undecided, since the lowest states are too close to rank with confidence. One of them has no moments, and the values are for another. The sites' moments are largely cancelled by an opposed spin that is spread over the other atoms and between them. DFT often gives a metal weak moments that the real one lacks, so this one's may not be real.", "This is the lowest state found from ten collinear starts. The list's distances and energies, per Co, are from rougher runs with fewer k-points, on the structure relaxed from parallel spins. With the two compared states relaxed and with the full k-points, the best other state whose large spins aren't parallel, which has no moments, lies 1.7 meV per Co higher. The list leaves out the state without moments, which lies at +8.6."]}}